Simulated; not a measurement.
{"formula": "InV2O6", "space_group": "P-1", "property": "infrared spectrum", "method": {"name": "r²SCAN+U (U = 1 eV on V), from the harmonic vibrations at Γ and the Born charges, with those charges from Berry phases, and with the electronic permittivity in HSE06", "program": "dft", "known_error": "In our tests of r²SCAN on 200 measured infrared and Raman lines of 41 crystals, half of the frequencies were within 1.6% and nine in ten within 7%, soft ones worst, but no intensity was compared with a measurement; none of those tests was on a magnet."}, "notes": ["In our tests HSE06's electronic permittivity was 5% below the measured one in MnO, and 7 to 25% below PBEsol+U's in four oxides.", "By symmetry, the optical modes are 24Ag, seen in Raman spectra alone; and 27Au, seen in infrared spectra alone.", "Only a few kinds of bond are examined in naming a mode's motion, so it may also stretch others.", "The lines are at their harmonic, transverse frequencies. Stability away from Γ wasn't calculated. Intensities are areas, averaged over directions and for a mole of the formula as it's written. A relative one has the largest as 100, and is null where symmetry forbids the line. Only the main shares of the kinetic energy are given.", "The remaining notes are on the crystal's structure and ground state.", "r²SCAN+U can choose the wrong magnetic order, or give one to a crystal that really has none.", "A U can give moments to a compound with one d electron that really has none, as it does the metal SrVO₃, and VO₂, whose ions really pair.", "With a U, an order of the d orbitals can distort a crystal far more than it really does."], "values": {"infrared_active_lines": 27, "strongest_line_cm-1": 576, "its_intensity_km_per_mol": 3175, "total_intensity_km_per_mol": 13038, "highest_polar_longitudinal_frequency_cm-1": 940, "lines": [{"frequency_cm-1": 93, "symmetry": "Au", "relative_intensity": 0, "raman_active": false, "kinetic_energy": "In 86%"}, {"frequency_cm-1": 128, "symmetry": "Au", "relative_intensity": 13, "raman_active": false, "kinetic_energy": "In 59%, O 26%, V 16%"}, {"frequency_cm-1": 133, "symmetry": "Au", "relative_intensity": 1, "raman_active": false, "kinetic_energy": "In 56%, V 27%, O 17%"}, {"frequency_cm-1": 138, "symmetry": "Au", "relative_intensity": 4, "raman_active": false, "kinetic_energy": "In 79%"}, {"frequency_cm-1": 145, "symmetry": "Ag", "relative_intensity": null, "raman_active": true, "kinetic_energy": "O 96%"}, {"frequency_cm-1": 158, "symmetry": "Au", "relative_intensity": 1, "raman_active": false, "kinetic_energy": "In 49%, O 27%, V 24%"}, {"frequency_cm-1": 172, "symmetry": "Au", "relative_intensity": 12, "raman_active": false, "kinetic_energy": "In 54%, O 37%"}, {"frequency_cm-1": 188, "symmetry": "Ag", "relative_intensity": null, "raman_active": true, "kinetic_energy": "O 53%, V 47%"}, {"frequency_cm-1": 197, "symmetry": "Ag", "relative_intensity": null, "raman_active": true, "kinetic_energy": "V 60%, O 40%"}, {"frequency_cm-1": 201, "symmetry": "Ag", "relative_intensity": null, "raman_active": true, "kinetic_energy": "O 52%, V 48%"}, {"frequency_cm-1": 205, "symmetry": "Au", "relative_intensity": 4, "raman_active": false, "kinetic_energy": "O 68%, In 26%"}, {"frequency_cm-1": 217, "symmetry": "Ag", "relative_intensity": null, "raman_active": true, "kinetic_energy": "V 75%, O 25%"}, {"frequency_cm-1": 223, "symmetry": "Au", "relative_intensity": 2, "raman_active": false, "kinetic_energy": "O 70%, V 22%"}, {"frequency_cm-1": 246, "symmetry": "Ag", "relative_intensity": null, "raman_active": true, "kinetic_energy": "O 71%, V 29%"}, {"frequency_cm-1": 252, "symmetry": "Ag", "relative_intensity": null, "raman_active": true, "kinetic_energy": "O 88%"}, {"frequency_cm-1": 255, "symmetry": "Ag", "relative_intensity": null, "raman_active": true, "kinetic_energy": "O 85%"}, {"frequency_cm-1": 257, "symmetry": "Au", "relative_intensity": 4, "raman_active": false, "kinetic_energy": "O 49%, V 38%"}, {"frequency_cm-1": 271, "symmetry": "Au", "relative_intensity": 2, "raman_active": false, "kinetic_energy": "O 88%"}, {"frequency_cm-1": 279, "symmetry": "Ag", "relative_intensity": null, "raman_active": true, "kinetic_energy": "O 73%, V 27%"}, {"frequency_cm-1": 285, "symmetry": "Au", "relative_intensity": 8, "raman_active": false, "kinetic_energy": "O 76%, V 16%"}, {"frequency_cm-1": 288, "symmetry": "Ag", "relative_intensity": null, "raman_active": true, "kinetic_energy": "O 75%, V 25%"}, {"frequency_cm-1": 290, "symmetry": "Au", "relative_intensity": 20, "raman_active": false, "kinetic_energy": "O 76%, V 22%"}, {"frequency_cm-1": 332, "symmetry": "Au", "relative_intensity": 3, "raman_active": false, "kinetic_energy": "O 57%, V 32%"}, {"frequency_cm-1": 337, "symmetry": "Au", "relative_intensity": 19, "raman_active": false, "kinetic_energy": "O 53%, V 34%"}, {"frequency_cm-1": 346, "symmetry": "Ag", "relative_intensity": null, "raman_active": true, "kinetic_energy": "O 59%, V 41%"}, {"frequency_cm-1": 355, "symmetry": "Au", "relative_intensity": 7, "raman_active": false, "kinetic_energy": "O 86%"}, {"frequency_cm-1": 362, "symmetry": "Ag", "relative_intensity": null, "raman_active": true, "kinetic_energy": "O 86%"}, {"frequency_cm-1": 391, "symmetry": "Ag", "relative_intensity": null, "raman_active": true, "kinetic_energy": "O 91%"}, {"frequency_cm-1": 393, "symmetry": "Ag", "relative_intensity": null, "raman_active": true, "kinetic_energy": "O 92%"}, {"frequency_cm-1": 398, "symmetry": "Au", "relative_intensity": 4, "raman_active": false, "kinetic_energy": "O 89%"}, {"frequency_cm-1": 407, "symmetry": "Au", "relative_intensity": 8, "raman_active": false, "kinetic_energy": "O 70%, V 28%"}, {"frequency_cm-1": 426, "symmetry": "Au", "relative_intensity": 18, "raman_active": false, "kinetic_energy": "O 80%"}, {"frequency_cm-1": 459, "symmetry": "Ag", "relative_intensity": null, "raman_active": true, "kinetic_energy": "O 63%, V 37%"}, {"frequency_cm-1": 469, "symmetry": "Ag", "relative_intensity": null, "raman_active": true, "kinetic_energy": "O 90%"}, {"frequency_cm-1": 474, "symmetry": "Au", "relative_intensity": 21, "raman_active": false, "kinetic_energy": "O 70%, V 28%"}, {"frequency_cm-1": 483, "symmetry": "Au", "relative_intensity": 16, "raman_active": false, "kinetic_energy": "O 61%, V 37%"}, {"frequency_cm-1": 492, "symmetry": "Au", "relative_intensity": 10, "raman_active": false, "kinetic_energy": "O 80%, V 18%"}, {"frequency_cm-1": 501, "symmetry": "Ag", "relative_intensity": null, "raman_active": true, "kinetic_energy": "O 61%, V 39%"}, {"frequency_cm-1": 503, "symmetry": "Ag", "relative_intensity": null, "raman_active": true, "kinetic_energy": "O 83%, V 17%"}, {"frequency_cm-1": 576, "symmetry": "Au", "relative_intensity": 100, "raman_active": false, "kinetic_energy": "O 70%, V 30%", "motion": "stretches V–O"}, {"frequency_cm-1": 583, "symmetry": "Ag", "relative_intensity": null, "raman_active": true, "kinetic_energy": "O 83%, V 17%", "motion": "stretches V–O"}, {"frequency_cm-1": 613, "symmetry": "Au", "relative_intensity": 55, "raman_active": false, "kinetic_energy": "O 89%", "motion": "stretches V–O"}, {"frequency_cm-1": 709, "symmetry": "Ag", "relative_intensity": null, "raman_active": true, "kinetic_energy": "O 87%", "motion": "stretches V–O"}, {"frequency_cm-1": 717, "symmetry": "Ag", "relative_intensity": null, "raman_active": true, "kinetic_energy": "O 79%, V 21%", "motion": "stretches V–O"}, {"frequency_cm-1": 732, "symmetry": "Au", "relative_intensity": 12, "raman_active": false, "kinetic_energy": "O 87%", "motion": "stretches V–O"}, {"frequency_cm-1": 756, "symmetry": "Ag", "relative_intensity": null, "raman_active": true, "kinetic_energy": "O 87%", "motion": "stretches V–O"}, {"frequency_cm-1": 758, "symmetry": "Au", "relative_intensity": 35, "raman_active": false, "kinetic_energy": "O 79%, V 21%", "motion": "stretches V–O"}, {"frequency_cm-1": 803, "symmetry": "Au", "relative_intensity": 30, "raman_active": false, "kinetic_energy": "O 84%, V 16%", "motion": "stretches V–O"}, {"frequency_cm-1": 832, "symmetry": "Au", "relative_intensity": 2, "raman_active": false, "kinetic_energy": "O 98%", "motion": "stretches V–O"}, {"frequency_cm-1": 836, "symmetry": "Ag", "relative_intensity": null, "raman_active": true, "kinetic_energy": "O 93%", "motion": "stretches V–O"}, {"frequency_cm-1": 843, "symmetry": "Ag", "relative_intensity": null, "raman_active": true, "kinetic_energy": "O 88%", "motion": "stretches V–O"}]}, "structure": {"cell": {"a": 5.045, "b": 6.643, "c": 7.137, "alpha": 105.61, "beta": 110.63, "gamma": 99.75}, "sites": [["In", "1a", 0, 0, 0], ["In", "1b", 0, 0, 0.5], ["V", "2i", 0.2652, 0.6351, 0.2247], ["V", "2i", 0.2727, 0.6261, 0.7238], ["O", "2i", 0.1616, 0.5759, 0.426], ["O", "2i", 0.1704, 0.5758, 0.9441], ["O", "2i", 0.1771, 0.8845, 0.7637], ["O", "2i", 0.2101, 0.89, 0.275], ["O", "2i", 0.3481, 0.2989, 0.1612], ["O", "2i", 0.3545, 0.3047, 0.6649]], "relaxed_in": "r²SCAN+U (U = 1 eV on V)", "starting_structure": "a calculated one from the Alexandria database"}, "ground_state": {"method": "r²SCAN+U", "program": "dft", "energy_above_hull_meV_per_atom": 34, "magnetic_order": "antiferromagnetic", "kind_of_order_is_decided_in_this_method": false}, "notes_on_the_results": {"notes": ["The Born charges, as means over directions and each element's atoms, are 3.93 for In, 5.38 for V and −2.45 for O. A line's dipole needn't follow from the mean Born charges, since their principal values run from 3.55 to 7.31 for V and from −5.62 to −0.78 for O.", "The remaining notes are on the crystal's structure and ground state.", "The crystal's relaxation began in space group C2/m with 9 atoms in the primitive cell, and didn't keep that symmetry.", "Against the structure on which the magnetic orders were first compared, the lowest one's relaxation shifts atoms by up to 0.09 Å."]}, "run_times": {"this_property": ["r²SCAN+U finite-difference Γ-point phonons with their ground state (36 atoms, 60 k-points, spin-polarised): 2.1 h on 16 vCPUs (AMD EPYC).", "r²SCAN+U single point with Berry-phase polarisation, 55 runs (36 atoms, 144 k-points, spin-polarised): 8.7 to 24 min each on 16 vCPUs (AMD EPYC), summing to 13 h.", "HSE06 single point (36 atoms, 24 k-points, spin-polarised): 23 min on 16 vCPUs (AMD EPYC).", "HSE06 DFPT permittivity and Born charges with their ground state (36 atoms, 24 k-points, spin-polarised): 2.0 h on 32 vCPUs (AMD EPYC).", "Together these used 305 vCPU-hours."]}}